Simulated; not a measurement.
{"material": "amorphous Sn₈₀Si₁₂Al₈ oxide", "nominal_atomic_percent": {"Al": 2.7, "O": 66.22, "Si": 4.05, "Sn": 27.03}, "how_its_cells_were_made": "The learned potential PET-MAD-S 1.6 cooled 6 melts of about 99 atoms (starting temperature 3300 to 3600 K) at 72 to 79 K/ps, with its pressure corrected to DFT's, to 45% of their starting temperature, and then to 300 K in a few ps. VASP, in r²SCAN+rVV10 without spin, then relaxed each glass's atoms and volume at 0 K. Springs kept the hot anions from pairing. So fast a quench leaves more disorder than a real glass has, and the composition may really crystallise or unmix.", "cell": "Number 2 of 6. One cell's values scatter about the glass's.", "atoms_in_the_cell": {"Al": 4, "O": 68, "Si": 4, "Sn": 27}, "structure": {"method": "A learned potential's quench, last relaxed in r²SCAN+rVV10 by our DFT code.", "cubic_cell_side_angstrom": 10.912, "positions_angstrom": {"Al": [[2.19, 10.28, 3.57], [3.16, 1.58, 10.12], [9.99, 9.1, 2.65], [7.1, 7.06, 3.59]], "O": [[10.57, 8.29, 1.05], [4.93, 7.82, 6.6], [5.79, 10.12, 6.76], [0.13, 0.84, 0.56], [9.06, 2.74, 8.37], [4.86, 1.38, 10.53], [10.84, 4.96, 4.55], [6.85, 1.4, 7.86], [5.41, 3.42, 1.12], [2.7, 10.88, 0.06], [0.05, 4.11, 9.63], [10.77, 0.52, 7.23], [2.56, 1.03, 2.99], [1.71, 3.59, 2.99], [6.54, 6.62, 8.2], [10.31, 8.64, 7.16], [6.77, 4.07, 8.13], [3.35, 9.32, 2.49], [2.4, 1.34, 8.58], [10.45, 1.93, 3.41], [8.49, 10.35, 6.52], [0.81, 6.66, 9.44], [9.76, 3.0, 0.83], [5.6, 5.5, 10.52], [1.82, 6.78, 2.59], [9.48, 10.08, 4.19], [7.94, 3.65, 2.89], [6.76, 6.1, 2.0], [2.44, 9.42, 7.46], [2.44, 5.32, 0.27], [2.37, 2.57, 0.57], [2.56, 2.12, 5.78], [3.6, 10.57, 4.87], [8.03, 8.69, 8.56], [8.56, 4.34, 6.0], [5.0, 5.09, 6.65], [8.97, 10.45, 1.71], [7.1, 1.34, 1.41], [3.14, 7.76, 4.7], [0.74, 10.01, 2.53], [10.48, 7.83, 4.11], [8.15, 8.35, 2.91], [4.75, 7.54, 0.98], [1.14, 4.35, 7.3], [4.3, 5.46, 2.56], [6.42, 10.49, 4.24], [1.46, 6.96, 6.51], [10.64, 2.76, 5.83], [8.65, 0.32, 9.75], [5.78, 10.07, 1.1], [4.4, 3.14, 3.3], [2.24, 8.35, 0.15], [7.2, 2.6, 10.22], [3.58, 3.61, 9.29], [5.56, 7.97, 3.66], [3.34, 6.14, 8.39], [5.58, 2.02, 5.41], [0.19, 9.53, 9.43], [4.63, 9.06, 9.45], [10.68, 5.36, 1.12], [7.19, 7.61, 10.8], [6.55, 5.51, 4.43], [7.69, 7.37, 5.43], [8.64, 5.11, 10.38], [8.44, 1.68, 5.05], [1.15, 10.74, 5.1], [9.19, 6.01, 7.75], [2.63, 5.24, 4.96]], "Si": [[7.47, 2.65, 8.61], [9.97, 4.41, 0.04], [6.09, 6.66, 0.59], [6.06, 2.11, 0.37]], "Sn": [[6.94, 0.75, 6.0], [1.09, 6.64, 4.48], [1.01, 1.94, 2.02], [3.78, 7.37, 2.78], [6.01, 8.71, 8.19], [1.44, 3.67, 5.21], [9.49, 10.23, 8.33], [6.07, 4.29, 2.89], [1.89, 0.37, 7.0], [4.98, 9.2, 5.13], [4.07, 9.44, 0.4], [7.03, 5.56, 6.42], [3.97, 1.62, 4.43], [8.26, 6.76, 9.35], [9.2, 8.63, 5.52], [9.25, 3.46, 4.3], [5.02, 4.92, 8.74], [8.98, 1.2, 0.53], [7.15, 10.1, 2.41], [1.11, 8.16, 8.14], [3.48, 6.45, 6.37], [10.23, 0.73, 5.21], [0.92, 9.88, 0.42], [1.03, 6.8, 0.68], [10.06, 4.18, 7.54], [1.93, 4.82, 9.2], [3.26, 4.02, 1.67]]}}, "density": {"method": "The volume that VASP's r²SCAN+rVV10 gave after the learned potential's quench.", "known_error": "It was 4% from the measured density (root mean square) in 45 oxide glasses and dense films.", "g_per_cm3": 5.77}, "thermal_conductivity": {"method": "Calculated by the harmonic theory of Allen and Feldman, in r²SCAN+rVV10 without spin, by our plane-wave PAW DFT code. That relaxed the cell's atoms again at its volume, to 0.003 eV/Å, and found its force constants by perturbation theory, at 500 eV and Γ. They were interpolated to 4×4×4 wavevectors, with the long-ranged forces of the Born charges. A mode's diffusivity sums its couplings to the others by the heat flux, and we gave that sum's delta function a Gaussian's standard deviation of 1.2 meV, which is four spacings of the lower half of the modes. The modes have Bose–Einstein statistics, and the structure is frozen at every temperature. Anharmonicity, the long free paths of sound waves, any electrons' heat and a film's interfaces are left out.", "known_error": "It usually reads low, and it failed its check on films. For about 55 bulk oxide glasses at room temperature, it gave a median 0.8 of the measured value, and 0.65 to 1.1 for eight in ten. About a quarter of those were measured as diffusivities, which we multiplied by our own heat capacities. For 19 oxide and nitride films the median was 0.8 too, but that range was 0.5 to 1.6, and it predicted the changes between one laboratory's films no better than assuming none. In–Zn and In–Ga–Zn oxides read 0.45 to 0.75, and no oxide of Hf or Zr could be checked. Other temperatures are nearly unchecked, and the cold values can be much lower still, as Si₃N₄'s was at 100 K.", "at_300_k_w_per_m_k": 0.729, "along_x_y_and_z_at_300_k_w_per_m_k": [0.737, 0.722, 0.727], "by_temperature_w_per_m_k": {"100 K": 0.39, "150 K": 0.522, "200 K": 0.615, "250 K": 0.681, "300 K": 0.729, "400 K": 0.788, "500 K": 0.822, "600 K": 0.842}}, "dielectric_response": {"method": "Perturbation theory in r²SCAN+rVV10 by our DFT code, on a shifted 2×2×2 mesh, with the ions' part from the harmonic modes at Γ. One soft mode can dominate that part in a cell.", "known_error": "These weren't themselves checked against measurements. In 356 oxide cells both constants were a median 2% above those of a method in VASP, whose static constant erred by about 25% against measured oxides. That one was 1.6 to 1.8 times too high for five of nine films with much La or Zr, and only 0.4 to 0.6 of the four highest measured constants, those of Nb₂O₅, SrTa₂O₆, LaLuO₃ and a bismuth borate.", "electronic_dielectric_constant": 3.84, "static_dielectric_constant": 14.2, "mean_born_charges_e": {"Al": 3.1, "O": -1.99, "Si": 3.51, "Sn": 4.04}}, "run_times": ["r²SCAN+rVV10 relaxation, perturbation theory with a field and Allen–Feldman sums in our DFT code (103 atoms): 529 s on 16 vCPUs (AMD EPYC)."]}